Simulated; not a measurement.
{"formula": "Sr3Ir4Ga4", "space_group": "I-43m", "property": "relaxed structure and formation energy", "method": {"name": "r²SCAN", "program": "dft", "known_error": "On alloys and other crystals with few anions or none in our tests, it missed measured formation enthalpies by 0.05 eV per atom and volumes by 1.5% on average."}, "notes": ["A learned potential took the relaxation's first steps, and DFT finished it. No distortion of lower symmetry was looked for, except any that an order of spins or orbitals brings, so the crystal may be unstable against one.", "The values with spin–orbit coupling rest on a further run, with no atom moved. All the others leave it out.", "The hull is built from a list of measured and predicted phases of these elements, in the same method. Most of those were relaxed by a learned potential and then loosely by DFT, which in a few left the potential's cell as it was.", "In our tests the cohesive energies of 22 transition metals missed by 0.4 eV per atom on average, and a compound carries its elements' errors in proportion.", "The states at the Fermi level are averaged over about 0.1 eV.", "Our list of phases has no other structure of this formula, so none was compared."], "structure": {"cell": {"a": 7.751}, "sites": [["Sr", "6b", 0, 0.5, 0.5], ["Ir", "8c", 0.1278, 0.1278, 0.1278], ["Ga", "8c", 0.3084, 0.3084, 0.3084]], "relaxed_in": "r²SCAN", "before_relaxation": {"source": "a calculated one from the Materials Project", "space_group": "I-43m", "cell": {"a": 7.759}, "sites": [["Sr", "6b", 0, 0.5, 0.5], ["Ir", "8c", 0.1281, 0.1281, 0.1281], ["Ga", "8c", 0.3087, 0.3087, 0.3087]]}}, "values": {"formation_energy_eV_per_atom": -0.632, "energy_above_hull_meV_per_atom": 1, "cohesive_energy_eV_per_atom": 4.74, "band_gap_eV": 0.0, "states_at_fermi_level_per_eV_per_atom": 0.5, "unenhanced_sommerfeld_coefficient_mJ_per_K2_per_mol_of_atoms": 1.18, "density_g_per_cm3": 9.35, "volume_Å3_per_atom": 21.17, "magnetic_order": "none", "formation_energy_with_spin_orbit_eV_per_atom": -0.625, "band_gap_with_spin_orbit_eV": 0.0, "states_at_fermi_level_with_spin_orbit_per_eV_per_atom": 0.52, "dimensions_of_bonding": 3, "is_polar": false, "nearest_neighbours_Å": {"Ir–Ga": 2.42, "Sr–Ga": 3.18}, "neighbours": {"Sr": "8 Ga (4 at 3.18 and 4 at 3.69 Å), 4 Ir at 3.21 Å and 4 Sr at 3.88 Å", "Ir": "4 Ga (1 at 2.42 and 3 at 2.57 Å), 3 Ir at 2.80 Å and 3 Sr at 3.21 Å", "Ga": "4 Ir (1 at 2.42 and 3 at 2.57 Å) and 6 Sr (3 at 3.18 and 3 at 3.69 Å)"}, "lowest_mixture_of_other_formulas": [{"formula": "SrIr2Ga2", "space_group": "Fddd", "share_of_atoms": 0.758, "formation_energy_eV_per_atom": -0.674, "structure_is_by_analogy": true}, {"formula": "Sr2IrGa", "space_group": "R3m", "share_of_atoms": 0.242, "formation_energy_eV_per_atom": -0.507, "structure_is_from": "OQMD"}], "energy_above_that_mixture_meV_per_atom": 1}, "notes_on_the_results": {"notes": ["The formation energy is relative to fcc Sr (ferromagnetic in r²SCAN, unlike the real metal; the moments lower it by about 8 meV per atom), fcc Ir and α-Ga.", "The relaxed crystal is itself among the listed phases, one from the Materials Project, and the Materials Project or the COD lists a sample in its space group.", "No lower state came from starting with parallel spins."]}, "run_times": {"relaxation_and_ground_state": ["r²SCAN single point, 5 runs (11 atoms): from 6 s (6×6×6 k-mesh, light settings) to 30 s (6×6×6 k-mesh, spin-polarised, light settings) on 4 vCPUs (AMD EPYC), summing to 81 s.", "r²SCAN relaxation (11 atoms, 6×6×6 k-mesh, 4 steps): 27 s on 4 vCPUs (AMD EPYC).", "r²SCAN single point with band energies (11 atoms, 6×6×6 k-mesh, bands at 50 k-points): 24 s on 4 vCPUs (AMD EPYC).", "r²SCAN single point with density of states (11 atoms, 5×5×5 k-mesh, 10×10×10 k-mesh for the density of states): 15 s on 4 vCPUs (AMD EPYC).", "r²SCAN+SOC single point with density of states (11 atoms, 5×5×5 k-mesh, 10×10×10 k-mesh for the density of states): 1.7 min on 16 vCPUs (AMD EPYC).", "Together these used 36 vCPU-minutes."]}}